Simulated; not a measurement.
{"material": "amorphous Co₅₈B₃₃Mn₉", "nominal_atomic_percent": {"B": 33.0, "Co": 58.0, "Mn": 9.0}, "how_its_cells_were_made": "The learned potential PET-OMat-S 1.0 cooled 4 melts of about 100 atoms (starting temperature 2600 to 2900 K) at 70 to 80 K/ps, with its pressure corrected to DFT's, to 45% of their starting temperature, and then to 300 K in a few ps. VASP, in r²SCAN at one k-point, with collinear spin from a ferromagnetic start, then relaxed each glass's atoms and volume at 0 K. So fast a quench leaves more disorder than a real glass has, and the composition may really crystallise or unmix.", "cell": "Number 4 of 4. One cell's values scatter about the glass's.", "atoms_in_the_cell": {"B": 33, "Co": 58, "Mn": 9}, "structure": {"method": "A learned potential's quench, relaxed in r²SCAN by VASP.", "cubic_cell_side_angstrom": 9.72, "positions_angstrom": {"B": [[6.53, 0.06, 3.43], [0.23, 7.39, 9.51], [2.64, 4.53, 3.98], [6.11, 4.95, 8.05], [6.04, 8.39, 9.38], [8.45, 3.03, 8.21], [3.2, 6.15, 0.29], [2.19, 2.49, 0.45], [1.89, 2.75, 8.43], [0.73, 8.64, 5.09], [6.11, 6.72, 4.51], [5.53, 3.96, 2.31], [3.88, 8.76, 5.09], [8.38, 0.2, 8.3], [1.49, 1.81, 3.23], [8.25, 2.52, 2.02], [9.61, 5.21, 6.11], [3.24, 6.13, 3.96], [4.54, 1.04, 1.68], [9.05, 5.74, 9.42], [4.84, 4.9, 6.52], [5.77, 1.92, 6.91], [9.05, 8.39, 2.23], [8.39, 5.52, 2.97], [4.58, 4.02, 8.3], [3.95, 9.02, 1.84], [2.71, 6.76, 7.1], [8.67, 7.09, 8.2], [7.53, 7.53, 5.29], [3.19, 0.0, 7.88], [6.35, 0.27, 6.44], [5.55, 1.56, 0.28], [6.69, 7.44, 1.19]], "Co": [[6.32, 5.8, 2.39], [7.39, 3.72, 3.42], [0.23, 8.76, 7.97], [5.12, 4.89, 4.41], [9.3, 2.09, 3.71], [4.36, 0.56, 6.29], [6.26, 6.39, 6.55], [0.2, 4.54, 4.18], [6.19, 0.44, 8.47], [2.27, 1.6, 6.84], [2.47, 0.68, 4.63], [4.04, 2.08, 8.35], [4.51, 0.25, 3.54], [2.58, 0.89, 1.84], [0.11, 1.56, 8.34], [9.26, 7.21, 6.18], [2.3, 8.61, 6.42], [8.05, 8.65, 0.05], [8.57, 3.12, 5.56], [2.27, 8.01, 1.6], [2.84, 4.26, 9.4], [0.38, 1.85, 1.37], [7.8, 1.51, 6.97], [8.59, 6.63, 1.42], [2.41, 8.0, 3.99], [4.16, 9.63, 9.67], [1.49, 5.96, 2.84], [9.48, 4.2, 1.92], [1.65, 6.09, 5.38], [4.67, 7.35, 0.7], [1.27, 5.87, 0.62], [2.43, 7.81, 8.9], [0.32, 3.83, 9.36], [0.35, 0.92, 5.87], [6.34, 1.61, 4.81], [6.87, 6.54, 9.09], [1.99, 3.53, 2.22], [1.81, 2.97, 4.85], [8.17, 0.43, 2.35], [0.48, 9.25, 0.74], [7.43, 8.46, 7.24], [0.67, 9.58, 3.21], [4.24, 2.86, 5.79], [5.19, 4.94, 0.33], [7.27, 7.9, 3.17], [5.86, 8.68, 5.12], [8.2, 4.93, 7.68], [6.47, 3.75, 6.17], [0.55, 3.47, 6.97], [4.21, 6.01, 8.16], [4.04, 6.81, 5.64], [6.24, 2.0, 2.24], [9.56, 7.22, 3.8], [6.01, 9.36, 1.48], [3.77, 5.19, 2.19], [4.22, 2.88, 1.0], [6.37, 2.98, 8.53], [2.0, 0.73, 9.21]], "Mn": [[7.48, 4.25, 0.65], [4.69, 7.48, 3.14], [2.78, 4.38, 6.86], [8.28, 9.51, 4.88], [7.82, 5.5, 4.94], [7.87, 1.56, 0.16], [4.0, 2.68, 3.43], [0.89, 6.01, 7.88], [4.76, 8.25, 7.58]]}}, "density": {"method": "The volume that VASP's r²SCAN gave after the learned potential's quench.", "known_error": "Against 31 measured amorphous metals it was 3% high on average, and its root-mean-square error in a change was 9%.", "g_per_cm3": 7.72}}